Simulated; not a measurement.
{"formula": "Ni3N", "space_group": "P6_322", "property": "pair of antisites", "of": {"defect": "N and Ni on each other's sites", "ends_as": "another defect, in which an exchanged atom lies far from the site that it was given", "charge": 0}, "method": {"name": "r²SCAN supercell, relaxed in a fixed cell", "program": "dft", "known_error": "It wasn't checked against measurement; in seven tests a larger cell changed it by up to 0.34 eV, and may change it by more where the two atoms aren't neighbours or leave their sites."}, "notes": ["Those differ slightly, which adds to the error of any difference between the runs, and can by itself fail a check.", "Two nearby atoms of unlike elements, from among N and Ni, were exchanged in a supercell of 96 atoms that repeats every 10.1 Å, and all atoms were relaxed in the fixed cell."], "caution": "Some of these results are doubtful; see the notes after them.", "structure": {"cell": {"a": 4.574, "c": 4.238}, "sites": [["Ni", "6g", 0.329, 0, 0], ["N", "2c", "1/3", "2/3", 0.25]], "relaxed_in": "r²SCAN", "starting_structure": "a calculated one from the Materials Project"}, "values": {"energy_to_exchange_two_nearby_atoms_eV": 4.79}, "ground_state": {"method": "r²SCAN", "program": "dft", "energy_above_hull_meV_per_atom": 31, "magnetic_order": "none"}, "notes_on_the_results": {"notes": ["The cheapest pair that stays exchanged is N–Ni (3.53 Å), whose exchange takes 4.79 eV.", "The exchanged N ends 1.9 Å from the site that it was given, so the energy is that of what the swap turns into, and not of a plain pair of antisites. The distances that shorten by 0.4 Å or more, to under 3.6 Å, are 4 N–Ni from 2.60 to 1.84 Å, 1 N–Ni from 3.68 to 1.85 Å, 2 Ni–Ni from 3.53 to 2.84 Å, 1 Ni–Ni from 3.53 to 2.93 Å, 2 Ni–Ni from 3.68 to 3.20 Å, 1 N–Ni from 3.22 to 2.79 Å and 12 more, which may include new bonds. Besides, 1 N and 2 Ni move by 0.6 to 1.9 Å.", "The exchanged atoms' moments: Ni +0.8 μB, against +0.0 on its own site. Each is counted in a sphere whose size follows the atom's shortest bond, so part of a change can come from that. It has a moment of 2.45 μB.", "A learned potential (PET-OMat) gave DFT its first guess, and looked for other minima only for other pairs. N–Ni (1.86 Å) and N–Ni (3.22 Å) don't count, since on relaxing one of the two atoms goes back to its own site, or to another site of its element, or a like atom takes the site that it left. The relaxation kept any symmetry that the pair has, which may be all that stops its atoms from going back."]}, "run_times": {"this_property": ["The learned potential PET-OMat, relaxations of a supercell with an antisite pair, 2 runs (96 atoms): 27 s (1 defect position) and 68 s (2 defect positions) on 16 vCPUs.", "r²SCAN relaxation in a fixed cell, 5 runs (96 atoms, 3×3×3 k-mesh): from 4.3 min (5 steps) to 15 min (14 steps) on 16 vCPUs (AMD EPYC), summing to 37 min.", "r²SCAN single point, 6 runs: from 45 s (8 atoms, 2,112 k-points) to 11 min (96 atoms, 3×3×3 k-mesh, spin-polarised) on 16 vCPUs (AMD EPYC), summing to 43 min.", "r²SCAN single point (8 atoms, 324 k-points): 9 s on 4 vCPUs (AMD EPYC).", "r²SCAN single point (96 atoms, 176 k-points, spin-polarised): 17 min on 32 vCPUs (AMD EPYC).", "r²SCAN single point (96 atoms, 3×3×3 k-mesh, spin-polarised): 71 min on 16 vCPUs (AMD EPYC).", "Together these used 50 vCPU-hours.", "Its runs, timed or not, include those on the perfect crystal."]}}